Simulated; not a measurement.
{"formula": "Cs2CdSnCl6", "space_group": "Fm-3m", "property": "effective masses", "method": {"name": "r²SCAN+rVV10 without spin–orbit coupling or phonons, as the bare bands' conductivity masses, averaged over each edge's carriers at 300 K", "program": "The DFT code and BoltzTraP2 26.3.1", "known_error": "In our tests against HSE06 with spin–orbit coupling, r²SCAN's mean masses were 8% off for the electrons of 12 semiconductors and 13% off for the holes of nine, which were mostly too light."}, "notes": ["The distance to the next band is the least at one k-point, among the states within 0.1 eV of the edge.", "Spin–orbit coupling on its heavy atoms can change the masses markedly.", "The remaining notes are on the crystal's structure and ground state.", "The gap of a halide in r²SCAN+rVV10 is typically 25 to 35% too narrow, by our tests."], "values": {"electron_mass_mₑ": 0.33, "electron_density_of_states_mass_mₑ": 0.83, "effective_density_of_conduction_states_at_300_K_per_cm3": 1.9e+19, "conduction_bottom_at": "L", "distance_to_the_next_conduction_band_eV": 2.3, "hole_mass_mₑ": 0.62, "hole_density_of_states_mass_mₑ": 2.3, "effective_density_of_valence_states_at_300_K_per_cm3": 8.6e+19, "valence_top_at": "X", "distance_to_the_next_valence_band_eV": 1.9}, "structure": {"cell": {"a": 10.741}, "sites": [["Cs", "8c", 0.25, 0.25, 0.25], ["Cd", "4a", 0, 0, 0], ["Sn", "4b", 0.5, 0.5, 0.5], ["Cl", "24e", 0.2427, 0, 0]], "relaxed_in": "r²SCAN+rVV10", "starting_structure": "a calculated one from the Alexandria database"}, "ground_state": {"method": "r²SCAN+rVV10", "program": "dft", "energy_above_hull_meV_per_atom": 12, "magnetic_order": "none"}, "run_times": {"this_property": ["r²SCAN+rVV10 single point with band energies (10 atoms, 3×3×3 k-mesh, bands at 16 k-points): 5 s on 4 vCPUs (Intel Xeon).", "r²SCAN+rVV10 single point with band energies, 5 runs (10 atoms, 3×3×3 k-mesh): from 7 s (bands at 320 k-points) to 17 s (bands at 170 k-points) on 16 vCPUs, summing to 65 s.", "BoltzTraP2, band interpolation and Boltzmann transport (10 atoms, 2 bands, 432 irreducible k-points): 10 s on 4 vCPUs (Intel Xeon).", "Together these used 18 vCPU-minutes."]}}